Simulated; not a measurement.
{"formula": "Sb2SeS2", "space_group": "C2/m", "property": "spin–orbit splittings at the band edges", "method": {"name": "r²SCAN with spin–orbit coupling", "program": "dft", "known_error": "In our tests on 11 semiconductors with no atom heavier than tellurium, r²SCAN's split-off energies were typically 5% under the measured ones (in Carrier and Wei, arXiv:cond-mat/0403409), while its gaps are usually too narrow, and its spin splittings have had only one test against measurement (Sakano et al., arXiv:1205.3005)."}, "notes": ["The bands, and so the gap, were made self-consistent with spin–orbit coupling, with no atom moved.", "The crystal has an inversion, which with time reversal keeps every level twofold, so no band's spins are split.", "Coordinates of k are in the reciprocal axes of the conventional cell.", "The remaining notes are on the crystal's structure and ground state.", "Without spin–orbit coupling, a narrow gap in r²SCAN+rVV10 of a compound of Sb, Te, Hg or Tl can be too wide as well as too narrow."], "caution": "The crystal's structure or ground state is in some doubt; see the notes after the results.", "values": {"r²SCAN_gap_without_the_coupling_eV": 1.12, "r²SCAN_gap_with_the_coupling_eV": 1.07, "valence_top_at": "near k = (0.85, 0, −0.29)", "conduction_bottom_at": "near k = (0.79, 0, −0.08)", "valence_spin_splitting_meV": 0, "valence_spin_splitting_coefficient_α_eV_Å": 0, "conduction_spin_splitting_meV": 0, "conduction_spin_splitting_coefficient_α_eV_Å": 0}, "measured": ["Measured on Sb2S2Se (alloy, Pnma): band gap 1.42 eV (film, optical transmission)."], "structure": {"cell": {"a": 14.634, "b": 3.837, "c": 9.518, "beta": 96.96}, "sites": [["Sb", "4i", 0.0069, 0, 0.2867], ["Sb", "4i", 0.2497, 0, 0.6925], ["Se", "4i", 0.358, 0, 0.4966], ["S", "4i", 0.1495, 0, 0.1654], ["S", "4i", 0.4315, 0, 0.1451]], "relaxed_in": "r²SCAN+rVV10", "starting_structure": "a calculated one from the Alexandria database"}, "ground_state": {"method": "r²SCAN+rVV10", "program": "dft", "energy_above_hull_meV_per_atom": 57, "magnetic_order": "none"}, "notes_on_the_results": {"notes": ["Without the coupling, neither edge is a threefold level that lies clear of the other bands, so no split-off energy is given.", "The remaining notes are on the crystal's structure and ground state.", "The crystal's relaxation began in space group P-1 with 10 atoms in the primitive cell, and ended within 0.03 Å of the higher symmetry of space group C2/m.", "Started from a learned potential's guess instead, DFT relaxes the crystal into another form, with space group C2/m and 25.88 Å³ per atom, which is 13 meV per atom lower, and which the energy above the hull doesn't count."]}, "run_times": {"this_property": ["r²SCAN single point (10 atoms, 36 k-points): 8 s on 4 vCPUs (AMD EPYC).", "r²SCAN single point (10 atoms, 150 k-points): 12 s on 16 vCPUs (AMD EPYC).", "r²SCAN single point with band energies, 2 runs (10 atoms, 36 k-points): 9 s (bands at 155 k-points) and 9 s (bands at 74 k-points) on 16 vCPUs (AMD EPYC).", "r²SCAN single point with band energies, 2 runs (10 atoms, 36 k-points): 10 s (bands at 15 k-points) and 15 s (bands at 30 k-points) on 4 vCPUs (AMD EPYC).", "r²SCAN+SOC single point with band energies (10 atoms, 36 k-points, with a search for the band edges over many further k-points): 19 s on 16 vCPUs (AMD EPYC).", "Together these used 15 vCPU-minutes."]}}